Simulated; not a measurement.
{"formula": "Ag3PO4", "space_group": "P-43n", "property": "refractive index and optical absorption", "method": {"name": "r²SCAN by independent particles, moved to HSE06's gap, without excitons, local fields, phonons or spin–orbit coupling", "program": "dft", "known_error": "In our tests on 54 crystals with direct gaps over 1.2 eV, it missed the refractive index measured below the gap by 3% on average, while Abbe numbers were about a quarter too high, and absorption near the edge was often only half the measured."}, "notes": ["The onsets share the error of HSE06's gap. In our tests on 80 compounds of Cu or Ag, HSE06 missed the measured gap by 0.35 eV on average, and was usually too narrow.", "The remaining notes are on the crystal's structure and ground state.", "A real form can lie above another if it is made at high pressure or temperature. DFT can also misrank two forms, as r²SCAN puts rutile above anatase, and hcp Co above bcc.", "r²SCAN puts Cu's and Ag's filled d levels too high, so such a compound's gap is typically 0.8 to 1.5 eV too narrow, and can close."], "caution": "Some of these results are doubtful; see the notes after them.", "values": {"refractive_index_at_long_wavelengths": 1.95, "electronic_permittivity": 3.8, "refractive_index_at_589_nm": 2.01, "abbe_number": null, "onset_of_direct_absorption_at_1_per_μm_eV": 3.0, "onset_above_band_gap_eV": 1.23, "onset_of_direct_absorption_at_10_per_μm_eV": 5.0, "direct_absorption_at_589_nm_per_μm": 0.38, "efficiency_of_an_ideal_solar_cell_0.5_μm_thick_by_direct_absorption_percent": 9.0}, "measured": ["The measured refractive index is 1.975, on a powder (Swanson et al., NBS Circular 539, 1955).", "The exciton's binding lowers it too, and only some calculations include that. It can lie above a calculated one where the gap is indirect or forbidden, or where it is read from a Tauc plot, which depends on the kind of transition that is assumed.", "An index that is measured with visible or near-infrared light lies above its long-wavelength limit, and the more so the nearer the light is to the gap.", "Measured: refractive index 1.975 (cubic H2_1, at 589 nm)."], "structure": {"cell": {"a": 6.019}, "sites": [["Ag", "6c", 0.25, 0.5, 0], ["P", "2a", 0, 0, 0], ["O", "8e", 0.1488, 0.1488, 0.1488]], "relaxed_in": "r²SCAN", "starting_structure": "a measured one from the Crystallography Open Database"}, "ground_state": {"method": "r²SCAN", "program": "dft", "energy_above_hull_meV_per_atom": 12, "magnetic_order": "none"}, "notes_on_the_results": {"notes": ["Every transition is moved up by 1.19 eV, which makes the least direct gap 1.91 eV, as in HSE06. The band gap in HSE06 is 1.77 eV, and without phonons nothing is absorbed between the two.", "The transition across r²SCAN's least direct gap, at Γ, is weak: its Kane energy 2|p|²/m is 0.06 eV, as a mean over polarisations. That is summed over the 3 transitions within about 0.03 eV of the lowest. No transition at that point up to 3.0 eV higher has a mean Kane energy of 1 eV.", "Direct absorption that is under 1 per μm, but can still matter in a thick piece, begins at the least direct gap of 1.91 eV.", "Up to 9 eV, the mean ε₂, smoothed, has a peak of 4.0 at 7.8 eV.", "Light of 589 nm lies above the direct gap, so the index there is the real part of a complex one, which we haven't tested and which can change fast with the wavelength. The index rises by 0.0235 from 656 to 486 nm, for an Abbe number of 42.9, which doesn't count, since the crystal absorbs at or near those wavelengths.", "Sunlight (AM1.5G) offers 20.4 mA/cm² above the band gap of 1.77 eV, of which a film 500 nm thick on a mirror, with no reflection at its front, absorbs 6.7. With only the radiative loss of a perfect absorber with that gap, a film's efficiency would be 9.0%. That is as uncertain as the absorption near the edge.", "The shift exceeds the gap that it corrects, so the strength of the absorption near the edge is uncertain.", "The remaining notes are on the crystal's structure and ground state.", "The crystal lies 12 meV per atom above another structure of this formula, one built by analogy with a form of Ag₃VO₄, in space group C2/c."]}, "run_times": {"this_property": ["HSE06 single point with band energies (16 atoms, 5×5×5 k-mesh, bands at 1 k-point): 72 s on 16 vCPUs (AMD EPYC).", "r²SCAN single point with independent-particle optics, 2 runs (16 atoms, 128 k-points): 19 s (1 k-point for the optics, 21 empty bands) and 2.9 min (48 empty bands) on 4 vCPUs (Intel Xeon).", "Together these used 32 vCPU-minutes."]}}